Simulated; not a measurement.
{"formula": "Fr2B12H12", "space_group": "Fm-3", "property": "spin–orbit splittings at the band edges", "method": {"name": "r²SCAN with spin–orbit coupling", "program": "dft", "known_error": "In our tests on 11 semiconductors with no atom heavier than tellurium, r²SCAN's split-off energies were typically 5% under the measured ones (in Carrier and Wei, arXiv:cond-mat/0403409), while its gaps are usually too narrow, and its spin splittings have had only one test against measurement (Sakano et al., arXiv:1205.3005)."}, "notes": ["The bands, and so the gap, were made self-consistent with spin–orbit coupling, with no atom moved.", "The crystal has an inversion, which with time reversal keeps every level twofold, so no band's spins are split.", "The remaining notes are on the crystal's structure and ground state.", "Nearly all the compounds of Fr from which the hull is built are copies of like elements' compounds, so a missing competing phase is likelier than usual.", "The gap in r²SCAN is typically 20 to 30% too narrow, by our tests."], "values": {"r²SCAN_gap_without_the_coupling_eV": 5.7, "r²SCAN_gap_with_the_coupling_eV": 5.67, "valence_top_at": "Γ", "conduction_bottom_at": "Γ", "valence_spin_splitting_meV": 0, "valence_spin_splitting_coefficient_α_eV_Å": 0, "conduction_spin_splitting_meV": 0, "conduction_spin_splitting_coefficient_α_eV_Å": 0}, "structure": {"cell": {"a": 11.463}, "sites": [["Fr", "8c", 0.25, 0.25, 0.25], ["B", "48h", 0, 0.0774, 0.1254], ["H", "48h", 0, 0.1317, 0.2147]], "relaxed_in": "r²SCAN", "starting_structure": "a guess, made by putting other elements into another crystal's structure, with its cell estimated from like compounds, by learned potentials and a fit to DFT's volumes"}, "ground_state": {"method": "r²SCAN", "program": "dft", "energy_above_hull_meV_per_atom": 0, "magnetic_order": "none"}, "notes_on_the_results": {"notes": ["Without the coupling, the valence edge at Γ is a threefold level. With it, the second pair of levels there lies under 1 meV lower than the first, and the third 52 meV lower. The closest fit to one threefold level has a split-off energy of 52 meV. That doesn't count as a value, since without the coupling another level lies only 169 meV beyond it, and may be among those pairs.", "Without the coupling, the conduction edge isn't a threefold level that lies clear of the other bands, so it gets no split-off energy."]}, "run_times": {"this_property": ["r²SCAN+SOC single point with band energies (26 atoms, 3×3×3 k-mesh, with a search for the band edges over many further k-points): 57 s on 16 vCPUs (Intel Xeon)."]}}